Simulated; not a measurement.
{"formula": "LiTa3O8", "space_group": "C2/c", "property": "vacancy", "of": {"defect": "O vacancy", "site": ["O", "8f", 0.1461, 0.0491, 0.064], "charge": 0}, "method": {"name": "r²SCAN supercell, relaxed in a fixed cell", "program": "dft", "known_error": "In 25 pure metals the vacancy's energy was 0.3 eV from the measured one on average and up to 1.1 eV off, and O's in twelve oxides 0.8 eV and up to 1.9; no alloy or metallic compound was checked, and of magnetic compounds only two oxides, whose O vacancies were 0.3 and 0.9 eV too high."}, "notes": ["It is in a supercell of 96 atoms that repeats every 10.1 Å.", "In the compound the chemical potential of O is at most its element's, and wherever it is lower, the vacancy costs less by as much.", "Only the neutral defect was calculated, though in a crystal with a gap a charged one may cost less.", "An element's sites are numbered in the order in which the structure lists them.", "The values leave out spin–orbit coupling.", "The remaining notes are on the crystal's structure and ground state.", "In a wide-gap oxide of Ti, V, Nb, Ta, Mo or W, the gap in r²SCAN is typically 0 to 15% below the measured edge of absorption, by our tests."], "caution": "The crystal's structure or ground state is in some doubt; see the notes after the results.", "structure": {"cell": {"a": 9.429, "b": 11.564, "c": 5.044, "beta": 90.94}, "sites": [["Li", "4e", 0, 0.1572, 0.25], ["Ta", "4e", 0, 0.6692, 0.25], ["Ta", "8f", 0.2406, 0.0868, 0.7463], ["O", "8f", 0.1167, 0.197, 0.6048], ["O", "8f", 0.1165, 0.3219, 0.0754], ["O", "8f", 0.1325, 0.4366, 0.5818], ["O", "8f", 0.1461, 0.0491, 0.064]], "relaxed_in": "r²SCAN", "starting_structure": "a calculated one from the Materials Project"}, "values": {"formation_energy_with_its_atom_put_in_its_element_eV": 6.11, "the_same_with_no_atom_moved_eV": 6.44, "element_as": "O₂ molecules", "change_of_net_moment_muB": 0.0}, "ground_state": {"method": "r²SCAN", "program": "dft", "energy_above_hull_meV_per_atom": 0, "magnetic_order": "none"}, "notes_on_the_results": {"notes": ["Of the sites that DFT relaxed, the cheapest is O4.", "Relaxing moves the nearest atoms: 2 Ta by 0.03 Å inwards on average; 1 Li by 0.37 Å outwards.", "The crystal's gap in r²SCAN is 3.93 eV, and the vacancy leaves 2.0 electrons in it, about 2.7 eV above the valence band.", "A learned potential (PET-OMat) gave DFT its first guesses, and found no other low minimum by pushing the atoms around this vacancy. From the undistorted crystal, DFT reached the same energy. Also relaxed: O1, 0.53 eV higher (its largest move is Ta's 0.27 Å and its highest filled level lies about 2.4 eV above the valence band); O3, 0.69 eV higher (its largest move is O's 0.09 Å and its highest filled level lies about 2.8 eV above the valence band); O2, 0.86 eV higher (its largest move is Li's 0.15 Å and its highest filled level lies about 3.2 eV above the valence band).", "The remaining notes are on the crystal's structure and ground state.", "Learned potentials relaxed some other structures of this formula and put them higher, and DFT didn't calculate them, so one may still be lower."]}, "run_times": {"this_property": ["The learned potential PET-OMat, relaxations of a supercell with a vacancy (95 atoms, 4 defect positions): 2.6 min on 16 vCPUs (AMD EPYC).", "r²SCAN relaxation in a fixed cell, 6 runs (6 k-points): from 3.2 min (95 atoms, 11 steps) to 11 min (95 atoms, 13 steps) on 16 vCPUs (AMD EPYC), summing to 32 min.", "r²SCAN single point, 16 runs: from 12 s (24 atoms, 64 k-points) to 4.1 min (95 atoms, 6 k-points, spin-polarised) on 16 vCPUs, summing to 26 min.", "r²SCAN single point (24 atoms, 24 k-points): 6 s on 4 vCPUs (AMD EPYC).", "Together these used 16 vCPU-hours.", "Its runs, timed or not, include those on the perfect crystal, but not any shared ones behind its element's energy."]}}